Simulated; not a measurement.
{"formula": "SbSeBr", "space_group": "Pnma", "property": "electric field gradients and quadrupole couplings", "method": {"name": "r²SCAN+rVV10", "program": "dft", "known_error": "In our tests on 74 crystals, 83 quadrupole couplings of various elements lay typically 10% from the measured ones, and within 25% four times in five, though small ones can be far off."}, "notes": ["The gradients are for atoms at rest. Vzz is the tensor's principal value of largest size. A coupling is the size of eQVzz/h, for the isotope's tabulated quadrupole moment Q (Stone, IAEA, INDC(NDS)-0833, 2021).", "Spin–orbit coupling is left out, which can move the gradients at and beside Sb. In our tests it moved some heavy elements' by next to nothing, and Bi's in Bi₂Se₃ by over half.", "The remaining notes are on the crystal's structure and ground state.", "The gap in r²SCAN+rVV10 is typically 20 to 30% too narrow, by our tests."], "values": {"sites": {"Sb": {"Vzz_1e21_V_per_m2": -20.2, "asymmetry": 0.12, "isotope": "121Sb", "quadrupole_coupling_size_MHz": 266, "highest_NQR_line_MHz": 79.5}, "Se": {"Vzz_1e21_V_per_m2": 12.8, "asymmetry": 0.64}, "Br": {"Vzz_1e21_V_per_m2": -20.2, "asymmetry": 0.43, "Vzz_axis": "at 87° to its shortest bond (to Sb)", "isotope": "79Br", "quadrupole_coupling_size_MHz": 151, "highest_NQR_line_MHz": 77.8}}}, "structure": {"cell": {"a": 8.437, "b": 4.013, "c": 10.245}, "sites": [["Sb", "4c", 0.1168, 0.25, 0.1359], ["Se", "4c", 0.3254, 0.25, 0.4544], ["Br", "4c", 0.0207, 0.25, 0.6836]], "relaxed_in": "r²SCAN+rVV10", "starting_structure": "a calculated one from the Materials Project"}, "ground_state": {"method": "r²SCAN+rVV10", "program": "dft", "energy_above_hull_meV_per_atom": 0, "magnetic_order": "none"}, "notes_on_the_results": {"notes": ["By Löwdin's projections, Br's p orbital along the axis of Vzz holds 1.93 electrons, and the two across it 1.74 each on average. These counts move charge from anions to cations, so they compare only between sites with like neighbours, and to about 0.03 electron. In our tests an imbalance of under 0.2 electron followed the gradient poorly."]}, "run_times": {"this_property": ["r²SCAN+rVV10 single point with electric field gradients (12 atoms, 120 k-points): 34 s on 4 vCPUs (Intel Xeon).", "r²SCAN+rVV10 single point (12 atoms, 120 k-points): 71 s on 4 vCPUs (Intel Xeon).", "Together these used 7.0 vCPU-minutes."]}}